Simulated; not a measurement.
{"material": "PdZn on c-BN(110)", "family": "contacts to nitride semiconductors", "design": {"semiconductor": "c-BN", "face": "(110)", "contact": "PdZn"}, "name": "PdZn on c-BN(110)", "semiconductor": "c-BN", "semiconductor_face": "(110)", "contact": "PdZn", "contact_structure": "relaxed from COD 1538775", "contact_space_group": "P4/mmm", "spin": "none, so any magnetic order is left out", "terminating_element": null, "segregated_element": null, "method": "Periodic cells of alternating semiconductor and contact, each with two interfaces and its own orientation of the contact, which takes the strain. The learned potential PET-MAD chose each cell's endings and arrangement. Our DFT code then relaxed all but the semiconductor's middle in r²SCAN (PAW, 480 eV). A barrier joins r²SCAN's Fermi level to the bulk's HSE06 band edges through the electrostatic potential in that middle, with spin–orbit coupling in the valence edge. It and the interface energy are means of the cell's two interfaces. The interface energy is against the bulk semiconductor and the strained contact, whose strain energy is the learned potential's, at the chemical potentials given, which are in the middle of any range that is left free, and against the pure element for any added atoms. That with no reservoir has each cell at the potentials that favour it least, of those that the two crystals allow. A relaxation has settled once its forces are under 0.12 eV/Å and the next step promises under 0.03 eV, or once they are under 0.35 eV/Å and two steps have gained under 0.03 eV.", "check_against_measurements": {"summary": "This method failed its comparison with measurements on such contacts. Against published electron barriers of 13 contacts on GaN and AlN, it was 1.16 eV off (root mean square), though studies of n-type and p-type layers differ by more than that among themselves. Within one study, the difference between two contacts was 1.00 eV off, which is worse than the 0.42 eV of predicting none. AlGaN₂, BN, most compounds and interface energies are unchecked. That comparison came before the search was made to favour stoichiometric faces, and a rerun of most of its cases was still worse than predicting none. The calculated gaps of GaN and AlN are 3.15 and 5.61 eV, against a measured 3.43 (Liu et al., MRS Proceedings) and 6.02 (Physical Review B 82, 075208, 2010). So these values are this method's, and aren't known to be a real contact's.", "properties": {}}, "notes": ["every interface is clean and at 0 K; the search lets the outer 3 to 4 Å of each crystal mix, which for a reactive metal can take up most or all of the contact, as that may be only 11 Å thick", "the search is short and can miss the lowest arrangement, and the barriers have no image lowering or band bending", "the k-mesh is shifted to leave out the zone's centre, so states at a band's very edge aren't sampled; a negative barrier means that the Fermi level lies in the band, and its size is rough", "VASP supplied the band edges' small steps from the k-mesh to the true extrema, and the spin–orbit shift", "in choosing the cells, any more or less N than a stoichiometric face has was priced at whichever end of the semiconductor's range of chemical potentials favours it least"], "electron_barrier_eV": 2.4, "hole_barrier_eV": 3.38, "hse06_band_gap_eV": 5.78, "interface_energy_J_per_m2": 4.01, "interface_energy_with_no_reservoir_J_per_m2": 4.33, "values_are": "means over the cells", "cells_without_a_result": 0, "barrier_standard_error_eV": 0.14, "barrier_standard_error_is": "from the 0.27 eV by which such a contact's cells usually scatter", "chemical_potentials_against_the_elements_eV": {"B": -1.32, "N": -1.32, "Pd": -0.6, "Zn": -0.6}, "cells": [{"contact_face": "(100)", "contact_strains_percent": [2.7, -6.9], "area_angstrom2": 46.2, "formula": "B80N80Pd20Zn25", "electron_barrier_eV": 2.15, "hole_barrier_eV": 3.63, "interface_energy_J_per_m2": 4.13, "k_mesh": [6, 4, 1], "largest_force_eV_per_angstrom": 0.294, "relaxation_settled": true, "thickest_mixed_layer_angstrom": 0.0, "contact_atoms": 45, "contact_atoms_over_3.6_angstrom_from_the_semiconductors": 35, "structure_from_the_learned_potential": {"lattice_angstrom": [[2.555, 3.613, 0.0], [-7.665, 7.227, 0.0], [0.8, 1.144, 35.666]], "species": ["Zn", "Zn", "Zn", "Zn", "Zn", "Pd", "Pd", "Pd", "Pd", "Pd", "Zn", "Zn", "Zn", "Zn", "Zn", "N", "N", "N", "N", "N", "B", "B", "B", "B", "B", "N", "N", "N", "N", "N", "B", "B", "B", "B", "B", "N", "N", "N", "N", "N", "B", "B", "B", "B", "B", "N", "N", "N", "B", "B", "N", "B", "N", "B", "B", "N", "N", "N", "N", "N", "B", "B", "B", "B", "B", "N", "N", "N", "N", "N", "B", "B", "B", "B", "B", "N", "N", "N", "N", "N", "B", "B", "B", "B", "B", "N", "N", "N", "N", "N", "B", "B", "B", "B", "B", "N", "N", "N", "N", "N", "B", "B", "B", "B", "B", "N", "N", "N", "N", "N", "B", "B", "B", "B", "B", "N", "N", "N", "N", "N", "B", "B", "B", "B", "B", "B", "B", "N", "B", "B", "N", "N", "B", "N", "N", "B", "B", "B", "B", "N", "N", "N", "N", "B", "N", "B", "B", "B", "B", "B", "N", "N", "N", "N", "N", "B", "B", "B", "B", "B", "N", "N", "N", "N", "N", "B", "B", "B", "B", "B", "N", "N", "N", "N", "N", "Zn", "Zn", "Zn", "Zn", "Zn", "Pd", "Pd", "Pd", "Pd", "Pd", "Zn", "Zn", "Zn", "Zn", "Zn", "Pd", "Pd", "Pd", "Pd", "Pd", "Zn", "Zn", "Zn", "Zn", "Zn", "Pd", "Pd", "Pd", "Pd", "Pd"], "cartesian_positions_angstrom": [[1.076, 4.674, -14.84], [-2.079, 3.92, -14.806], [-2.461, 6.926, -14.796], [-5.373, 6.285, -14.798], [-5.932, 9.181, -14.826], [-0.268, 2.878, -13.337], [-7.133, 7.396, -13.334], [-0.854, 5.672, -13.251], [-4.075, 8.148, -13.218], [-3.735, 5.085, -13.156], [1.086, 4.628, -12.031], [-5.917, 9.28, -11.94], [-2.115, 3.726, -11.727], [-5.387, 6.457, -11.747], [-2.476, 6.91, -11.683], [-2.539, 6.22, -9.624], [-5.11, 6.195, -9.623], [-2.524, 2.625, -9.609], [-5.111, 9.815, -9.598], [0.017, 2.619, -9.565], [-3.821, 5.533, -9.38], [-3.843, 9.146, -9.356], [-1.245, 5.557, -9.366], [-1.245, 1.947, -9.339], [1.276, 1.941, -9.324], [-3.821, 4.46, -8.358], [-3.83, 8.06, -8.348], [-1.259, 4.475, -8.342], [1.295, 4.46, -8.333], [-6.384, 8.062, -8.331], [2.563, 3.574, -8.311], [-2.535, 3.59, -8.31], [-2.547, 7.198, -8.305], [-5.111, 7.19, -8.31], [0.017, 3.586, -8.306], [-2.546, 6.303, -7.034], [-5.106, 6.3, -7.034], [-5.103, 9.903, -7.033], [-2.54, 2.696, -7.033], [0.017, 2.688, -7.027], [-3.825, 9.017, -6.984], [-3.827, 5.412, -6.995], [-1.262, 5.413, -6.985], [-1.261, 1.796, -6.99], [1.286, 1.785, -6.979], [-3.827, 8.113, -5.752], [-3.834, 4.508, -5.758], [1.284, 4.504, -5.753], [-2.55, 7.214, -5.73], [-2.55, 3.613, -5.74], [-1.268, 4.502, -5.754], [-5.103, 7.216, -5.731], [-6.378, 8.11, -5.747], [0.008, -0.009, -5.743], [0.009, 3.6, -5.734], [-5.108, 6.317, -4.474], [-2.555, 2.712, -4.479], [-2.55, 6.313, -4.471], [-5.108, 9.935, -4.48], [0.004, 2.702, -4.47], [-3.83, 9.032, -4.46], [-1.27, 5.415, -4.465], [-1.278, 1.807, -4.461], [-3.83, 5.417, -4.461], [1.283, 1.803, -4.46], [-3.832, 8.13, -3.194], [-1.278, 4.517, -3.194], [-3.832, 4.517, -3.194], [-6.387, 8.13, -3.194], [1.278, 4.517, -3.194], [-5.11, 7.227, -3.194], [-2.555, 3.613, -3.194], [-2.555, 7.227, -3.194], [-7.665, 7.227, -3.194], [0.0, 3.613, -3.194], [-5.11, 6.323, -1.916], [-2.555, 2.71, -1.916], [-2.555, 6.323, -1.916], [-5.11, 9.936, -1.916], [0.0, 2.71, -1.916], [-3.832, 9.033, -1.916], [-1.278, 5.42, -1.916], [-3.832, 5.42, -1.916], [-6.387, 9.033, -1.916], [-1.278, 1.807, -1.916], [-3.832, 8.13, -0.639], [-1.278, 4.517, -0.639], [-3.832, 4.517, -0.639], [-6.387, 8.13, -0.639], [1.278, 4.517, -0.639], [-5.11, 7.227, -0.639], [-2.555, 3.613, -0.639], [-2.555, 7.227, -0.639], [-7.665, 7.227, -0.639], [0.0, 3.613, -0.639], [-5.11, 6.323, 0.639], [-2.555, 2.71, 0.639], [-2.555, 6.323, 0.639], [-5.11, 9.936, 0.639], [0.0, 2.71, 0.639], [-3.832, 9.033, 0.639], [-1.278, 5.42, 0.639], [-3.832, 5.42, 0.639], [-6.387, 9.033, 0.639], [-1.278, 1.807, 0.639], [-3.832, 8.13, 1.916], [-1.278, 4.517, 1.916], [-3.832, 4.517, 1.916], [-6.387, 8.13, 1.916], [1.278, 4.517, 1.916], [-5.11, 7.227, 1.916], [-2.555, 3.613, 1.916], [-2.555, 7.227, 1.916], [-7.665, 7.227, 1.916], [0.0, 3.613, 1.916], [-5.11, 6.323, 3.194], [-2.555, 2.71, 3.194], [-2.555, 6.323, 3.194], [-5.11, 9.936, 3.194], [0.0, 2.71, 3.194], [-3.832, 9.033, 3.194], [-1.278, 5.42, 3.194], [-3.832, 5.42, 3.194], [-6.387, 9.033, 3.194], [-1.278, 1.807, 3.194], [-2.553, 7.23, 4.458], [-5.108, 7.225, 4.462], [-6.388, 8.123, 4.471], [0.004, 3.61, 4.461], [0.0, -0.002, 4.459], [1.277, 4.512, 4.474], [-3.832, 8.128, 4.475], [-2.551, 3.61, 4.461], [-3.827, 4.512, 4.475], [-1.275, 4.51, 4.474], [-3.83, 5.414, 5.733], [-1.279, 5.414, 5.733], [-1.268, 1.805, 5.733], [-3.835, 9.026, 5.736], [-5.111, 6.307, 5.751], [0.004, 2.708, 5.754], [-5.11, 9.925, 5.745], [-2.555, 6.318, 5.753], [-6.388, 9.03, 5.728], [-2.554, 2.698, 5.755], [-5.116, 7.214, 6.981], [-2.564, 7.222, 6.987], [-0.002, -0.007, 6.98], [0.002, 3.613, 6.989], [-2.558, 3.609, 6.986], [-6.389, 8.115, 7.015], [1.275, 4.513, 7.034], [-3.842, 8.11, 7.034], [-3.837, 4.497, 7.037], [-1.281, 4.502, 7.035], [-6.389, 9.012, 8.302], [-1.279, 5.397, 8.304], [-3.848, 5.4, 8.305], [-1.274, 1.793, 8.312], [-3.843, 9.01, 8.31], [-5.122, 6.262, 8.334], [-5.115, 9.889, 8.332], [-0.0, 2.674, 8.341], [-2.561, 6.256, 8.346], [-2.559, 2.661, 8.348], [-5.127, 7.367, 9.326], [0.016, 0.154, 9.336], [-2.575, 7.344, 9.352], [0.021, 3.762, 9.36], [-2.556, 3.741, 9.364], [-6.384, 8.051, 9.565], [-3.846, 8.016, 9.596], [1.295, 4.448, 9.607], [-3.846, 4.407, 9.614], [-1.273, 4.427, 9.623], [-1.182, 5.127, 11.68], [-0.798, 1.98, 11.739], [-4.077, 4.69, 11.737], [-4.572, 7.576, 11.898], [-5.234, 10.158, 12.024], [-2.438, 3.306, 13.158], [-2.776, 6.388, 13.202], [0.461, 3.928, 13.256], [-6.571, 8.398, 13.331], [-5.792, 5.682, 13.313], [-4.076, 4.507, 14.784], [-1.181, 5.126, 14.787], [-4.592, 7.474, 14.8], [-0.755, 2.164, 14.806], [-5.241, 10.215, 14.835], [-2.446, 3.3, 16.341], [-2.87, 6.305, 16.314], [-3.329, 9.239, 16.305], [-6.505, 8.429, 16.318], [0.566, 4.001, 16.331], [-0.667, 2.194, 17.852], [-1.187, 5.097, 17.837], [-4.172, 4.481, 17.821], [-4.64, 7.44, 17.802], [-5.2, 10.261, 17.822], [-2.496, 3.278, 19.345], [-2.917, 6.271, 19.317], [-3.352, 9.234, 19.32], [-6.423, 8.468, 19.334], [0.59, 4.023, 19.344]]}, "structure_relaxed_in_r2scan": {"lattice_angstrom": [[2.555, 3.613, 0.0], [-7.665, 7.227, 0.0], [0.824, 1.285, 35.284]], "species": ["Zn", "Zn", "Zn", "Zn", "Zn", "Pd", "Pd", "Pd", "Pd", "Pd", "Zn", "Zn", "Zn", "Zn", "Zn", "N", "N", "N", "N", "N", "B", "B", "B", "B", "B", "N", "N", "N", "N", "N", "B", "B", "B", "B", "B", "N", "N", "N", "N", "N", "B", "B", "B", "B", "B", "N", "N", "N", "B", "B", "N", "B", "N", "B", "B", "N", "N", "N", "N", "N", "B", "B", "B", "B", "B", "N", "N", "N", "N", "N", "B", "B", "B", "B", "B", "N", "N", "N", "N", "N", "B", "B", "B", "B", "B", "N", "N", "N", "N", "N", "B", "B", "B", "B", "B", "N", "N", "N", "N", "N", "B", "B", "B", "B", "B", "N", "N", "N", "N", "N", "B", "B", "B", "B", "B", "N", "N", "N", "N", "N", "B", "B", "B", "B", "B", "B", "B", "N", "B", "B", "N", "N", "B", "N", "N", "B", "B", "B", "B", "N", "N", "N", "N", "B", "N", "B", "B", "B", "B", "B", "N", "N", "N", "N", "N", "B", "B", "B", "B", "B", "N", "N", "N", "N", "N", "B", "B", "B", "B", "B", "N", "N", "N", "N", "N", "Zn", "Zn", "Zn", "Zn", "Zn", "Pd", "Pd", "Pd", "Pd", "Pd", "Zn", "Zn", "Zn", "Zn", "Zn", "Pd", "Pd", "Pd", "Pd", "Pd", "Zn", "Zn", "Zn", "Zn", "Zn", "Pd", "Pd", "Pd", "Pd", "Pd"], "cartesian_positions_angstrom": [[1.065, 4.48, -14.642], [-2.053, 3.696, -14.633], [-2.393, 6.728, -14.638], [-5.354, 6.156, -14.648], [-5.96, 8.976, -14.696], [-0.226, 2.713, -13.179], [-7.234, 7.185, -13.211], [-0.795, 5.461, -13.069], [-4.042, 7.989, -13.166], [-3.681, 4.918, -13.046], [1.125, 4.436, -11.549], [-5.932, 9.0, -11.863], [-2.086, 3.565, -11.549], [-5.372, 6.319, -11.717], [-2.45, 6.802, -11.635], [-2.564, 6.277, -9.585], [-5.124, 6.243, -9.575], [-2.558, 2.721, -9.571], [-5.101, 9.872, -9.543], [0.02, 2.673, -9.552], [-3.84, 5.569, -9.366], [-3.857, 9.187, -9.34], [-1.256, 5.603, -9.39], [-1.258, 1.878, -9.603], [1.268, 1.978, -9.384], [-3.836, 4.507, -8.315], [-3.837, 8.101, -8.313], [-1.266, 4.52, -8.333], [1.281, 4.514, -8.318], [-6.39, 8.112, -8.32], [2.54, 3.636, -8.337], [-2.537, 3.623, -8.335], [-2.557, 7.235, -8.318], [-5.128, 7.24, -8.327], [0.024, 3.617, -8.357], [-2.555, 6.334, -7.018], [-5.114, 6.33, -7.022], [-5.112, 9.943, -7.009], [-2.551, 2.723, -7.025], [0.004, 2.715, -7.019], [-3.843, 9.05, -6.998], [-3.834, 5.434, -7.005], [-1.266, 5.433, -7.02], [-1.27, 1.811, -7.045], [1.273, 1.819, -7.009], [-3.835, 8.132, -5.749], [-3.828, 4.522, -5.75], [1.276, 4.519, -5.752], [-2.553, 7.235, -5.74], [-2.545, 3.614, -5.75], [-1.276, 4.527, -5.753], [-5.116, 7.232, -5.741], [-6.388, 8.134, -5.743], [-0.005, 0.007, -5.742], [0.001, 3.615, -5.755], [-5.114, 6.324, -4.47], [-2.552, 2.71, -4.471], [-2.557, 6.324, -4.471], [-5.11, 9.937, -4.466], [-0.001, 2.714, -4.471], [-3.836, 9.034, -4.465], [-1.275, 5.423, -4.469], [-1.274, 1.805, -4.474], [-3.835, 5.422, -4.466], [1.274, 1.812, -4.465], [-3.832, 8.13, -3.194], [-1.278, 4.517, -3.194], [-3.832, 4.517, -3.194], [-6.387, 8.13, -3.194], [1.278, 4.517, -3.194], [-5.11, 7.227, -3.194], [-2.555, 3.613, -3.194], [-2.555, 7.227, -3.194], [-7.665, 7.227, -3.194], [0.0, 3.613, -3.194], [-5.11, 6.323, -1.916], [-2.555, 2.71, -1.916], [-2.555, 6.323, -1.916], [-5.11, 9.936, -1.916], [0.0, 2.71, -1.916], [-3.832, 9.033, -1.916], [-1.278, 5.42, -1.916], [-3.832, 5.42, -1.916], [-6.387, 9.033, -1.916], [-1.278, 1.807, -1.916], [-3.832, 8.13, -0.639], [-1.278, 4.517, -0.639], [-3.832, 4.517, -0.639], [-6.387, 8.13, -0.639], [1.278, 4.517, -0.639], [-5.11, 7.227, -0.639], [-2.555, 3.613, -0.639], [-2.555, 7.227, -0.639], [-7.665, 7.227, -0.639], [0.0, 3.613, -0.639], [-5.11, 6.323, 0.639], [-2.555, 2.71, 0.639], [-2.555, 6.323, 0.639], [-5.11, 9.936, 0.639], [0.0, 2.71, 0.639], [-3.832, 9.033, 0.639], [-1.278, 5.42, 0.639], [-3.832, 5.42, 0.639], [-6.387, 9.033, 0.639], [-1.278, 1.807, 0.639], [-3.832, 8.13, 1.916], [-1.278, 4.517, 1.916], [-3.832, 4.517, 1.916], [-6.387, 8.13, 1.916], [1.278, 4.517, 1.916], [-5.11, 7.227, 1.916], [-2.555, 3.613, 1.916], [-2.555, 7.227, 1.916], [-7.665, 7.227, 1.916], [0.0, 3.613, 1.916], [-5.11, 6.323, 3.194], [-2.555, 2.71, 3.194], [-2.555, 6.323, 3.194], [-5.11, 9.936, 3.194], [0.0, 2.71, 3.194], [-3.832, 9.033, 3.194], [-1.278, 5.42, 3.194], [-3.832, 5.42, 3.194], [-6.387, 9.033, 3.194], [-1.278, 1.807, 3.194], [-2.558, 7.229, 4.464], [-5.111, 7.23, 4.465], [-6.386, 8.132, 4.468], [0.004, 3.614, 4.471], [0.003, -0.001, 4.474], [1.28, 4.518, 4.471], [-3.832, 8.132, 4.468], [-2.555, 3.614, 4.468], [-3.834, 4.516, 4.469], [-1.277, 4.517, 4.47], [-3.836, 5.422, 5.742], [-1.274, 5.419, 5.745], [-1.27, 1.803, 5.754], [-3.837, 9.036, 5.746], [-5.109, 6.323, 5.742], [0.0, 2.713, 5.75], [-5.109, 9.935, 5.748], [-2.554, 6.321, 5.743], [-6.386, 9.032, 5.753], [-2.554, 2.711, 5.749], [-5.118, 7.236, 7.004], [-2.568, 7.236, 6.994], [0.01, -0.0, 7.043], [0.012, 3.62, 7.019], [-2.558, 3.623, 7.004], [-6.384, 8.134, 7.016], [1.284, 4.523, 7.028], [-3.836, 8.131, 7.016], [-3.84, 4.517, 7.021], [-1.278, 4.52, 7.025], [-6.368, 9.041, 8.356], [-1.278, 5.431, 8.317], [-3.85, 5.431, 8.321], [-1.258, 1.815, 8.338], [-3.853, 9.059, 8.337], [-5.114, 6.301, 8.319], [-5.11, 9.935, 8.323], [0.01, 2.717, 8.335], [-2.561, 6.295, 8.314], [-2.556, 2.705, 8.319], [-5.126, 7.401, 9.363], [0.02, 0.08, 9.6], [-2.578, 7.379, 9.34], [0.024, 3.797, 9.404], [-2.56, 3.768, 9.37], [-6.366, 8.092, 9.544], [-3.828, 8.058, 9.548], [1.276, 4.528, 9.575], [-3.849, 4.443, 9.576], [-1.288, 4.482, 9.581], [-1.143, 5.072, 11.618], [-0.739, 1.897, 11.565], [-4.043, 4.628, 11.694], [-4.543, 7.45, 11.821], [-5.173, 10.061, 11.623], [-2.384, 3.206, 13.045], [-2.73, 6.313, 13.129], [0.532, 3.826, 13.106], [-6.511, 8.345, 13.192], [-5.818, 5.606, 13.19], [-4.039, 4.468, 14.639], [-1.133, 5.017, 14.64], [-4.568, 7.423, 14.668], [-0.711, 2.055, 14.653], [-5.202, 10.153, 14.656], [-2.421, 3.216, 16.146], [-2.814, 6.263, 16.133], [-3.27, 9.202, 16.144], [-6.466, 8.363, 16.162], [0.589, 3.906, 16.156], [-0.651, 2.099, 17.66], [-1.171, 5.016, 17.641], [-4.112, 4.441, 17.636], [-4.573, 7.419, 17.629], [-5.161, 10.196, 17.641], [-2.463, 3.197, 19.138], [-2.856, 6.233, 19.138], [-3.27, 9.216, 19.134], [-6.4, 8.415, 19.133], [0.59, 3.943, 19.129]]}}, {"contact_face": "(111)", "contact_strains_percent": [0.4, -4.2], "area_angstrom2": 46.2, "formula": "B75N75Pd23Zn21", "electron_barrier_eV": 2.7, "hole_barrier_eV": 3.08, "interface_energy_J_per_m2": 3.97, "rough_electron_barriers_at_the_semiconductors_upper_and_lower_faces_from_the_field_in_its_middle_eV": [2.93, 2.47], "k_mesh": [6, 4, 1], "largest_force_eV_per_angstrom": 0.094, "relaxation_settled": true, "thickest_mixed_layer_angstrom": 0.0, "contact_atoms": 44, "contact_atoms_over_3.6_angstrom_from_the_semiconductors": 29, "structure_from_the_learned_potential": {"lattice_angstrom": [[2.555, 3.613, 0.0], [-7.665, 7.227, 0.0], [2.693, -2.118, 33.392]], "species": ["Zn", "Zn", "Zn", "Pd", "Pd", "Pd", "Zn", "Zn", "Zn", "Pd", "Pd", "N", "N", "N", "N", "N", "B", "B", "B", "B", "B", "N", "N", "N", "N", "B", "N", "B", "B", "B", "B", "N", "N", "N", "B", "N", "B", "N", "B", "B", "B", "N", "N", "B", "N", "N", "N", "B", "B", "B", "B", "N", "N", "N", "N", "N", "B", "B", "B", "B", "B", "N", "N", "N", "N", "N", "B", "B", "B", "B", "B", "N", "N", "N", "N", "N", "B", "B", "B", "B", "B", "N", "N", "N", "N", "N", "B", "B", "B", "B", "B", "N", "N", "N", "N", "N", "B", "B", "B", "B", "B", "N", "N", "N", "N", "N", "B", "B", "B", "B", "B", "B", "B", "N", "N", "N", "N", "B", "B", "N", "B", "N", "N", "N", "N", "B", "B", "B", "B", "B", "N", "B", "B", "B", "N", "N", "B", "N", "B", "N", "N", "B", "N", "B", "B", "N", "B", "N", "N", "N", "B", "B", "B", "B", "B", "B", "N", "N", "N", "N", "N", "Pd", "Pd", "Pd", "Zn", "Zn", "Zn", "Pd", "Pd", "Pd", "Zn", "Zn", "Zn", "Pd", "Pd", "Pd", "Zn", "Zn", "Zn", "Pd", "Pd", "Pd", "Zn", "Zn", "Zn", "Pd", "Pd", "Pd", "Zn", "Zn", "Zn", "Pd", "Pd", "Pd"], "cartesian_positions_angstrom": [[0.982, 2.678, -12.398], [-0.689, 6.2, -12.36], [-5.026, 6.199, -12.327], [-2.827, 7.324, -11.644], [-7.067, 7.424, -11.559], [-1.103, 3.769, -11.446], [-3.454, 5.002, -10.493], [-1.377, 1.452, -10.407], [-4.12, 8.925, -10.224], [1.109, 2.482, -9.89], [-1.221, 6.077, -9.83], [-3.836, 8.054, -8.336], [-6.397, 8.062, -8.321], [-3.83, 4.479, -8.289], [-1.268, 4.446, -8.287], [1.27, 4.471, -8.271], [-2.532, 7.31, -8.178], [0.012, 3.696, -8.158], [-0.023, 0.103, -8.173], [-2.56, 3.717, -8.149], [-5.12, 7.396, -8.066], [-5.115, 6.288, -7.069], [-5.113, 9.902, -7.057], [-2.556, 6.294, -7.041], [-0.002, 2.67, -7.025], [-3.834, 9.025, -7.027], [-2.556, 2.679, -7.03], [-3.829, 5.414, -7.026], [-1.279, 1.799, -7.015], [-1.278, 5.392, -7.012], [1.268, 1.782, -7.011], [-3.83, 8.121, -5.76], [-3.832, 4.518, -5.75], [1.271, 4.512, -5.742], [0.0, 3.611, -5.719], [-1.28, 4.503, -5.735], [-2.543, 7.226, -5.728], [-6.38, 8.113, -5.74], [-2.561, 3.611, -5.717], [-0.003, 0.004, -5.722], [-5.108, 7.224, -5.715], [-2.553, 6.317, -4.476], [-5.108, 6.319, -4.477], [-3.83, 5.418, -4.461], [0.002, 2.699, -4.472], [-2.561, 2.701, -4.472], [-5.11, 9.927, -4.475], [-1.277, 5.414, -4.454], [-1.28, 1.805, -4.454], [1.278, 1.801, -4.457], [-3.828, 9.032, -4.459], [-3.832, 8.13, -3.194], [-1.278, 4.517, -3.194], [-3.832, 4.517, -3.194], [-6.387, 8.13, -3.194], [1.278, 4.517, -3.194], [-5.11, 7.227, -3.194], [-2.555, 3.613, -3.194], [-2.555, 7.227, -3.194], [-7.665, 7.227, -3.194], [0.0, 3.613, -3.194], [-5.11, 6.323, -1.916], [-2.555, 2.71, -1.916], [-2.555, 6.323, -1.916], [-5.11, 9.936, -1.916], [0.0, 2.71, -1.916], [-3.832, 9.033, -1.916], [-1.278, 5.42, -1.916], [-3.832, 5.42, -1.916], [-6.387, 9.033, -1.916], [-1.278, 1.807, -1.916], [-3.832, 8.13, -0.639], [-1.278, 4.517, -0.639], [-3.832, 4.517, -0.639], [-6.387, 8.13, -0.639], [1.278, 4.517, -0.639], [-5.11, 7.227, -0.639], [-2.555, 3.613, -0.639], [-2.555, 7.227, -0.639], [-7.665, 7.227, -0.639], [0.0, 3.613, -0.639], [-5.11, 6.323, 0.639], [-2.555, 2.71, 0.639], [-2.555, 6.323, 0.639], [-5.11, 9.936, 0.639], [0.0, 2.71, 0.639], [-3.832, 9.033, 0.639], [-1.278, 5.42, 0.639], [-3.832, 5.42, 0.639], [-6.387, 9.033, 0.639], [-1.278, 1.807, 0.639], [-3.832, 8.13, 1.916], [-1.278, 4.517, 1.916], [-3.832, 4.517, 1.916], [-6.387, 8.13, 1.916], [1.278, 4.517, 1.916], [-5.11, 7.227, 1.916], [-2.555, 3.613, 1.916], [-2.555, 7.227, 1.916], [-7.665, 7.227, 1.916], [0.0, 3.613, 1.916], [-5.11, 6.323, 3.194], [-2.555, 2.71, 3.194], [-2.555, 6.323, 3.194], [-5.11, 9.936, 3.194], [0.0, 2.71, 3.194], [-3.832, 9.033, 3.194], [-1.278, 5.42, 3.194], [-3.832, 5.42, 3.194], [-6.387, 9.033, 3.194], [-1.278, 1.807, 3.194], [-5.106, 7.232, 4.462], [-2.553, 3.622, 4.464], [-3.829, 8.133, 4.464], [-1.275, 4.521, 4.464], [-6.386, 8.131, 4.462], [1.276, 4.513, 4.466], [0.004, 0.004, 4.465], [-0.002, 3.615, 4.465], [-3.835, 4.518, 4.467], [-2.553, 7.232, 4.465], [-5.106, 6.319, 5.742], [-2.555, 2.702, 5.74], [0.001, 2.708, 5.746], [-5.106, 9.931, 5.74], [-1.278, 5.418, 5.732], [-1.272, 1.806, 5.731], [-3.827, 9.031, 5.733], [1.279, 1.808, 5.728], [-3.827, 5.418, 5.736], [-2.552, 6.319, 5.743], [-5.106, 7.224, 6.984], [0.001, 3.612, 6.995], [-2.553, 3.608, 6.994], [-1.279, 4.515, 7.012], [1.281, 4.51, 7.015], [0.006, -0.004, 6.998], [-6.382, 8.13, 7.01], [-2.556, 7.219, 7.006], [-3.833, 8.125, 7.015], [-3.833, 4.51, 7.025], [-3.832, 9.033, 8.297], [-2.551, 2.678, 8.302], [-1.272, 1.796, 8.298], [-1.277, 5.423, 8.307], [-5.107, 9.922, 8.301], [1.28, 1.811, 8.303], [0.003, 2.682, 8.317], [-5.105, 6.286, 8.316], [-2.557, 6.299, 8.319], [-3.824, 5.406, 8.314], [-5.122, 7.385, 9.326], [-0.016, 3.764, 9.373], [-2.526, 3.719, 9.417], [0.02, 0.086, 9.502], [-2.571, 7.333, 9.493], [-1.274, 4.465, 9.532], [-6.372, 8.091, 9.546], [-3.862, 8.092, 9.554], [1.274, 4.467, 9.573], [-3.814, 4.463, 9.588], [-1.448, 2.356, 11.23], [-4.871, 9.419, 11.233], [-3.248, 5.886, 11.266], [-3.612, 3.324, 12.128], [0.721, 3.374, 12.134], [-5.339, 6.873, 12.184], [0.298, 0.889, 13.034], [-1.419, 4.48, 13.047], [-3.145, 8.032, 13.088], [-1.803, 2.045, 13.855], [-5.202, 9.277, 13.877], [-3.514, 5.608, 13.909], [0.376, 3.188, 14.81], [-1.328, 6.776, 14.836], [-5.575, 6.793, 14.823], [-0.004, 0.742, 15.671], [-1.71, 4.344, 15.694], [-3.412, 7.96, 15.71], [-2.082, 1.899, 16.553], [-3.792, 5.498, 16.581], [-5.499, 9.131, 16.565], [0.08, 3.066, 17.471], [-1.635, 6.657, 17.493], [-5.885, 6.674, 17.463], [-2.022, 4.199, 18.366], [-3.73, 7.833, 18.363], [-0.301, 0.618, 18.342], [0.145, 5.37, 19.189], [-4.105, 5.36, 19.229], [-5.793, 9.038, 19.255], [-1.97, 6.508, 20.172], [-6.152, 6.598, 20.099], [-0.24, 2.898, 20.137]]}, "structure_relaxed_in_r2scan": {"lattice_angstrom": [[2.555, 3.613, 0.0], [-7.665, 7.227, 0.0], [2.674, -2.081, 33.427]], "species": ["Zn", "Zn", "Zn", "Pd", "Pd", "Pd", "Zn", "Zn", "Zn", "Pd", "Pd", "N", "N", "N", "N", "N", "B", "B", "B", "B", "B", "N", "N", "N", "N", "B", "N", "B", "B", "B", "B", "N", "N", "N", "B", "N", "B", "N", "B", "B", "B", "N", "N", "B", "N", "N", "N", "B", "B", "B", "B", "N", "N", "N", "N", "N", "B", "B", "B", "B", "B", "N", "N", "N", "N", "N", "B", "B", "B", "B", "B", "N", "N", "N", "N", "N", "B", "B", "B", "B", "B", "N", "N", "N", "N", "N", "B", "B", "B", "B", "B", "N", "N", "N", "N", "N", "B", "B", "B", "B", "B", "N", "N", "N", "N", "N", "B", "B", "B", "B", "B", "B", "B", "N", "N", "N", "N", "B", "B", "N", "B", "N", "N", "N", "N", "B", "B", "B", "B", "B", "N", "B", "B", "B", "N", "N", "B", "N", "B", "N", "N", "B", "N", "B", "B", "N", "B", "N", "N", "N", "B", "B", "B", "B", "B", "B", "N", "N", "N", "N", "N", "Pd", "Pd", "Pd", "Zn", "Zn", "Zn", "Pd", "Pd", "Pd", "Zn", "Zn", "Zn", "Pd", "Pd", "Pd", "Zn", "Zn", "Zn", "Pd", "Pd", "Pd", "Zn", "Zn", "Zn", "Pd", "Pd", "Pd", "Zn", "Zn", "Zn", "Pd", "Pd", "Pd"], "cartesian_positions_angstrom": [[0.998, 2.666, -12.392], [-0.669, 6.164, -12.361], [-4.996, 6.173, -12.313], [-2.796, 7.29, -11.64], [-7.033, 7.411, -11.543], [-1.094, 3.727, -11.435], [-3.406, 4.987, -10.489], [-1.345, 1.443, -10.362], [-4.165, 8.855, -10.28], [1.142, 2.488, -9.893], [-1.163, 6.078, -9.84], [-3.842, 8.055, -8.333], [-6.394, 8.078, -8.3], [-3.83, 4.516, -8.278], [-1.267, 4.468, -8.281], [1.275, 4.498, -8.251], [-2.516, 7.31, -8.224], [0.018, 3.704, -8.197], [-0.032, 0.082, -8.224], [-2.567, 3.709, -8.2], [-5.122, 7.396, -8.075], [-5.118, 6.31, -7.051], [-5.114, 9.915, -7.047], [-2.547, 6.314, -7.042], [0.002, 2.694, -7.028], [-3.841, 9.035, -7.057], [-2.554, 2.701, -7.028], [-3.82, 5.435, -7.05], [-1.279, 1.822, -7.035], [-1.271, 5.412, -7.04], [1.267, 1.806, -7.035], [-3.833, 8.129, -5.756], [-3.832, 4.522, -5.745], [1.278, 4.515, -5.739], [0.001, 3.617, -5.737], [-1.276, 4.514, -5.738], [-2.548, 7.23, -5.749], [-6.39, 8.126, -5.74], [-2.554, 3.617, -5.741], [-0.004, 0.001, -5.742], [-5.114, 7.234, -5.725], [-2.554, 6.326, -4.475], [-5.109, 6.322, -4.474], [-3.828, 5.419, -4.472], [-0.001, 2.708, -4.469], [-2.555, 2.71, -4.47], [-5.111, 9.933, -4.474], [-1.276, 5.42, -4.469], [-1.278, 1.804, -4.468], [1.274, 1.807, -4.465], [-3.833, 9.034, -4.472], [-3.832, 8.13, -3.194], [-1.278, 4.517, -3.194], [-3.832, 4.517, -3.194], [-6.387, 8.13, -3.194], [1.278, 4.517, -3.194], [-5.11, 7.227, -3.194], [-2.555, 3.613, -3.194], [-2.555, 7.227, -3.194], [-7.665, 7.227, -3.194], [0.0, 3.613, -3.194], [-5.11, 6.323, -1.916], [-2.555, 2.71, -1.916], [-2.555, 6.323, -1.916], [-5.11, 9.936, -1.916], [0.0, 2.71, -1.916], [-3.832, 9.033, -1.916], [-1.278, 5.42, -1.916], [-3.832, 5.42, -1.916], [-6.387, 9.033, -1.916], [-1.278, 1.807, -1.916], [-3.832, 8.13, -0.639], [-1.278, 4.517, -0.639], [-3.832, 4.517, -0.639], [-6.387, 8.13, -0.639], [1.278, 4.517, -0.639], [-5.11, 7.227, -0.639], [-2.555, 3.613, -0.639], [-2.555, 7.227, -0.639], [-7.665, 7.227, -0.639], [0.0, 3.613, -0.639], [-5.11, 6.323, 0.639], [-2.555, 2.71, 0.639], [-2.555, 6.323, 0.639], [-5.11, 9.936, 0.639], [0.0, 2.71, 0.639], [-3.832, 9.033, 0.639], [-1.278, 5.42, 0.639], [-3.832, 5.42, 0.639], [-6.387, 9.033, 0.639], [-1.278, 1.807, 0.639], [-3.832, 8.13, 1.916], [-1.278, 4.517, 1.916], [-3.832, 4.517, 1.916], [-6.387, 8.13, 1.916], [1.278, 4.517, 1.916], [-5.11, 7.227, 1.916], [-2.555, 3.613, 1.916], [-2.555, 7.227, 1.916], [-7.665, 7.227, 1.916], [0.0, 3.613, 1.916], [-5.11, 6.323, 3.194], [-2.555, 2.71, 3.194], [-2.555, 6.323, 3.194], [-5.11, 9.936, 3.194], [0.0, 2.71, 3.194], [-3.832, 9.033, 3.194], [-1.278, 5.42, 3.194], [-3.832, 5.42, 3.194], [-6.387, 9.033, 3.194], [-1.278, 1.807, 3.194], [-5.11, 7.228, 4.468], [-2.556, 3.613, 4.471], [-3.832, 8.13, 4.467], [-1.279, 4.517, 4.466], [-6.388, 8.13, 4.467], [1.277, 4.516, 4.467], [-0.0, -0.0, 4.471], [-0.001, 3.614, 4.47], [-3.833, 4.516, 4.471], [-2.555, 7.226, 4.474], [-5.109, 6.321, 5.745], [-2.557, 2.707, 5.744], [-0.0, 2.708, 5.747], [-5.11, 9.936, 5.745], [-1.28, 5.416, 5.748], [-1.279, 1.806, 5.746], [-3.834, 9.033, 5.745], [1.279, 1.805, 5.748], [-3.831, 5.417, 5.754], [-2.556, 6.322, 5.752], [-5.108, 7.235, 7.001], [-0.003, 3.62, 7.009], [-2.554, 3.614, 7.017], [-1.28, 4.519, 7.015], [1.277, 4.518, 7.02], [0.0, 0.005, 7.024], [-6.386, 8.132, 7.02], [-2.558, 7.229, 7.03], [-3.833, 8.134, 7.014], [-3.832, 4.513, 7.032], [-3.839, 9.055, 8.313], [-2.554, 2.695, 8.311], [-1.28, 1.808, 8.322], [-1.283, 5.437, 8.332], [-5.111, 9.939, 8.311], [1.284, 1.819, 8.333], [0.001, 2.694, 8.324], [-5.105, 6.304, 8.321], [-2.563, 6.317, 8.333], [-3.827, 5.412, 8.341], [-5.109, 7.398, 9.348], [-0.021, 3.779, 9.383], [-2.526, 3.708, 9.469], [0.015, 0.079, 9.55], [-2.584, 7.326, 9.534], [-1.276, 4.48, 9.53], [-6.364, 8.094, 9.559], [-3.857, 8.124, 9.542], [1.265, 4.484, 9.581], [-3.822, 4.462, 9.604], [-1.496, 2.334, 11.273], [-4.944, 9.407, 11.256], [-3.294, 5.879, 11.294], [-3.654, 3.3, 12.16], [0.689, 3.385, 12.185], [-5.389, 6.86, 12.233], [0.276, 0.898, 13.068], [-1.465, 4.465, 13.09], [-3.187, 8.017, 13.118], [-1.83, 2.048, 13.894], [-5.219, 9.291, 13.909], [-3.545, 5.61, 13.953], [0.366, 3.21, 14.84], [-1.344, 6.798, 14.863], [-5.594, 6.816, 14.868], [-0.016, 0.768, 15.722], [-1.721, 4.359, 15.743], [-3.421, 7.982, 15.751], [-2.098, 1.912, 16.588], [-3.795, 5.518, 16.616], [-5.5, 9.153, 16.593], [0.077, 3.079, 17.516], [-1.638, 6.674, 17.538], [-5.881, 6.696, 17.52], [-2.036, 4.211, 18.419], [-3.719, 7.854, 18.403], [-0.304, 0.632, 18.386], [0.142, 5.386, 19.221], [-4.105, 5.395, 19.276], [-5.79, 9.05, 19.294], [-1.963, 6.529, 20.235], [-6.16, 6.601, 20.164], [-0.236, 2.904, 20.18]]}}, {"contact_face": "(101)", "contact_strains_percent": [2.3, -5.6], "area_angstrom2": 36.9, "formula": "B64N64Pd18Zn18", "electron_barrier_eV": 2.34, "hole_barrier_eV": 3.44, "interface_energy_J_per_m2": 3.96, "k_mesh": [6, 4, 1], "largest_force_eV_per_angstrom": 0.349, "relaxation_settled": true, "thickest_mixed_layer_angstrom": 0.0, "contact_atoms": 36, "contact_atoms_over_3.6_angstrom_from_the_semiconductors": 24, "structure_from_the_learned_potential": {"lattice_angstrom": [[5.11, 0.0, 0.0], [0.0, 7.227, 0.0], [2.131, 0.606, 34.614]], "species": ["Zn", "Zn", "Pd", "Zn", "Pd", "Pd", "Pd", "Zn", "Pd", "Pd", "Zn", "Zn", "N", "N", "N", "N", "B", "B", "B", "B", "N", "N", "B", "B", "N", "N", "B", "B", "N", "N", "N", "N", "B", "B", "B", "B", "N", "B", "N", "B", "B", "N", "N", "B", "N", "N", "B", "B", "B", "N", "N", "B", "N", "N", "N", "N", "B", "B", "B", "B", "N", "N", "N", "N", "B", "B", "B", "B", "N", "N", "N", "N", "B", "B", "B", "B", "N", "N", "N", "N", "B", "B", "B", "B", "N", "N", "N", "N", "B", "B", "B", "B", "N", "N", "N", "N", "B", "B", "B", "B", "B", "N", "B", "B", "N", "B", "N", "N", "B", "N", "B", "N", "N", "B", "B", "N", "B", "B", "B", "B", "N", "N", "N", "N", "B", "N", "B", "N", "B", "B", "N", "N", "B", "B", "B", "B", "N", "N", "N", "N", "Zn", "Zn", "Pd", "Pd", "Zn", "Pd", "Pd", "Pd", "Zn", "Pd", "Zn", "Zn", "Zn", "Zn", "Zn", "Pd", "Pd", "Pd", "Zn", "Zn", "Zn", "Pd", "Pd", "Pd"], "cartesian_positions_angstrom": [[4.682, 7.189, -14.06], [2.957, 2.392, -14.041], [2.127, 7.18, -14.098], [1.277, 4.78, -13.914], [0.401, 2.399, -14.058], [3.832, 4.785, -13.965], [3.847, 1.195, -11.934], [1.29, 1.146, -11.967], [0.249, 5.988, -11.839], [2.332, 3.587, -11.807], [2.808, 6.108, -11.778], [4.9, 3.517, -11.62], [2.537, 2.662, -9.588], [5.107, 2.664, -9.57], [2.57, 6.225, -9.555], [0.018, 6.223, -9.548], [3.822, 1.904, -9.496], [1.274, 1.971, -9.358], [1.289, 5.53, -9.362], [3.848, 5.552, -9.332], [3.835, 0.872, -8.358], [1.282, 0.873, -8.341], [5.114, 0.003, -8.324], [2.567, -0.003, -8.317], [1.293, 4.47, -8.313], [3.846, 4.471, -8.32], [2.571, 3.59, -8.308], [5.117, 3.592, -8.288], [5.114, 6.322, -7.033], [2.563, 2.692, -7.03], [2.563, 6.319, -7.028], [5.112, 2.692, -7.019], [3.839, 1.794, -7.009], [1.283, 5.422, -6.989], [1.283, 1.806, -6.984], [3.84, 5.421, -6.988], [3.831, 0.896, -5.753], [5.112, 0.003, -5.741], [1.282, 4.513, -5.75], [2.564, 3.612, -5.741], [2.559, -0.006, -5.734], [1.284, 0.896, -5.746], [3.845, 4.514, -5.752], [5.119, 3.604, -5.728], [2.558, 2.711, -4.477], [5.116, 6.321, -4.478], [1.28, 1.812, -4.461], [1.282, 5.414, -4.459], [3.834, 1.808, -4.464], [2.558, 6.315, -4.471], [5.109, 2.707, -4.466], [3.839, 5.417, -4.459], [3.832, 4.517, -3.194], [3.832, 0.903, -3.194], [1.278, 4.517, -3.194], [1.278, 0.903, -3.194], [0.0, 0.0, -3.194], [0.0, 3.613, -3.194], [2.555, 0.0, -3.194], [2.555, 3.613, -3.194], [0.0, 6.323, -1.916], [0.0, 2.71, -1.916], [2.555, 6.323, -1.916], [2.555, 2.71, -1.916], [1.278, 1.807, -1.916], [1.278, 5.42, -1.916], [3.832, 1.807, -1.916], [3.832, 5.42, -1.916], [1.278, 0.903, -0.639], [1.278, 4.517, -0.639], [3.832, 0.903, -0.639], [3.832, 4.517, -0.639], [2.555, 3.613, -0.639], [2.555, 7.227, -0.639], [5.11, 3.613, -0.639], [5.11, 7.227, -0.639], [2.555, 2.71, 0.639], [2.555, 6.323, 0.639], [0.0, 2.71, 0.639], [0.0, 6.323, 0.639], [3.832, 5.42, 0.639], [3.832, 1.807, 0.639], [1.278, 5.42, 0.639], [1.278, 1.807, 0.639], [3.832, 4.517, 1.916], [3.832, 0.903, 1.916], [1.278, 4.517, 1.916], [1.278, 0.903, 1.916], [0.0, 0.0, 1.916], [0.0, 3.613, 1.916], [2.555, 0.0, 1.916], [2.555, 3.613, 1.916], [0.0, 6.323, 3.194], [0.0, 2.71, 3.194], [2.555, 6.323, 3.194], [2.555, 2.71, 3.194], [1.278, 1.807, 3.194], [1.278, 5.42, 3.194], [3.832, 1.807, 3.194], [3.832, 5.42, 3.194], [-0.003, -0.002, 4.458], [1.274, 4.517, 4.472], [2.553, 0.003, 4.458], [2.554, 3.615, 4.464], [3.828, 4.519, 4.47], [-0.004, 3.617, 4.46], [1.272, 0.896, 4.467], [3.83, 0.898, 4.469], [3.827, 5.413, 5.736], [-0.003, 6.319, 5.75], [1.276, 5.41, 5.74], [2.549, 6.317, 5.74], [-0.007, 2.706, 5.747], [1.27, 1.799, 5.736], [3.829, 1.801, 5.734], [2.549, 2.701, 5.751], [2.551, 0.0, 6.979], [-0.0, 3.604, 6.992], [5.108, -0.002, 6.998], [2.547, 3.597, 7.011], [3.828, 4.493, 7.022], [1.273, 4.5, 7.031], [1.273, 0.901, 7.036], [3.829, 0.898, 7.028], [3.828, 5.394, 8.29], [2.552, 6.262, 8.305], [1.27, 5.396, 8.307], [-0.004, 6.272, 8.318], [1.284, 1.802, 8.331], [3.828, 1.805, 8.325], [5.108, 2.679, 8.351], [2.552, 2.679, 8.357], [2.566, 0.116, 9.322], [0.003, 0.114, 9.356], [5.096, 3.785, 9.36], [2.539, 3.706, 9.499], [3.837, 0.794, 9.543], [1.292, 0.788, 9.554], [3.817, 4.476, 9.573], [1.256, 4.469, 9.585], [3.615, 5.327, 11.619], [1.531, 0.688, 11.776], [1.046, 5.398, 11.805], [4.082, 0.57, 11.842], [0.009, 2.954, 11.962], [2.566, 3.002, 11.928], [2.552, 6.596, 13.965], [4.233, 4.208, 14.048], [-0.004, 6.591, 13.913], [0.846, 1.764, 14.097], [1.68, 4.2, 14.033], [3.401, 1.773, 14.062], [3.377, 5.4, 16.207], [5.078, 2.996, 16.234], [1.724, 0.551, 16.227], [0.825, 5.404, 16.176], [2.527, 2.985, 16.215], [4.271, 0.557, 16.2], [1.662, 4.204, 18.396], [3.39, 1.781, 18.378], [0.023, 6.572, 18.393], [4.222, 4.202, 18.426], [0.836, 1.777, 18.397], [2.571, 6.579, 18.419]]}, "structure_relaxed_in_r2scan": {"lattice_angstrom": [[5.11, 0.0, 0.0], [0.0, 7.227, 0.0], [2.035, 0.554, 34.559]], "species": ["Zn", "Zn", "Pd", "Zn", "Pd", "Pd", "Pd", "Zn", "Pd", "Pd", "Zn", "Zn", "N", "N", "N", "N", "B", "B", "B", "B", "N", "N", "B", "B", "N", "N", "B", "B", "N", "N", "N", "N", "B", "B", "B", "B", "N", "B", "N", "B", "B", "N", "N", "B", "N", "N", "B", "B", "B", "N", "N", "B", "N", "N", "N", "N", "B", "B", "B", "B", "N", "N", "N", "N", "B", "B", "B", "B", "N", "N", "N", "N", "B", "B", "B", "B", "N", "N", "N", "N", "B", "B", "B", "B", "N", "N", "N", "N", "B", "B", "B", "B", "N", "N", "N", "N", "B", "B", "B", "B", "B", "N", "B", "B", "N", "B", "N", "N", "B", "N", "B", "N", "N", "B", "B", "N", "B", "B", "B", "B", "N", "N", "N", "N", "B", "N", "B", "N", "B", "B", "N", "N", "B", "B", "B", "B", "N", "N", "N", "N", "Zn", "Zn", "Pd", "Pd", "Zn", "Pd", "Pd", "Pd", "Zn", "Pd", "Zn", "Zn", "Zn", "Zn", "Zn", "Pd", "Pd", "Pd", "Zn", "Zn", "Zn", "Pd", "Pd", "Pd"], "cartesian_positions_angstrom": [[4.727, 7.193, -13.976], [2.962, 2.423, -13.977], [2.177, 7.199, -14.076], [1.291, 4.803, -13.79], [0.407, 2.426, -14.05], [3.846, 4.797, -13.908], [3.802, 1.208, -11.827], [1.246, 1.149, -12.016], [0.191, 5.992, -11.706], [2.317, 3.587, -11.697], [2.747, 6.119, -11.738], [4.887, 3.511, -11.613], [2.534, 2.701, -9.555], [5.105, 2.702, -9.554], [2.568, 6.251, -9.527], [0.013, 6.252, -9.502], [3.822, 1.896, -9.586], [1.268, 2.01, -9.367], [1.285, 5.526, -9.404], [3.845, 5.555, -9.362], [3.83, 0.899, -8.346], [1.28, 0.909, -8.334], [5.108, 0.035, -8.34], [2.565, 0.02, -8.344], [1.277, 4.486, -8.306], [3.834, 4.494, -8.309], [2.557, 3.616, -8.317], [5.102, 3.61, -8.308], [5.11, 6.327, -7.022], [2.557, 2.706, -7.018], [2.552, 6.33, -7.022], [5.113, 2.706, -7.01], [3.834, 1.807, -7.038], [1.277, 5.426, -7.017], [1.28, 1.814, -6.999], [3.83, 5.43, -7.008], [3.834, 0.904, -5.753], [5.106, -0.002, -5.752], [1.279, 4.517, -5.748], [2.557, 3.611, -5.746], [2.56, -0.001, -5.75], [1.277, 0.894, -5.747], [3.832, 4.521, -5.746], [5.109, 3.614, -5.743], [2.554, 2.709, -4.468], [5.111, 6.323, -4.47], [1.277, 1.805, -4.471], [1.278, 5.419, -4.469], [3.833, 1.807, -4.472], [2.554, 6.324, -4.469], [5.111, 2.71, -4.468], [3.832, 5.422, -4.466], [3.832, 4.517, -3.194], [3.832, 0.903, -3.194], [1.278, 4.517, -3.194], [1.278, 0.903, -3.194], [0.0, 0.0, -3.194], [0.0, 3.613, -3.194], [2.555, 0.0, -3.194], [2.555, 3.613, -3.194], [0.0, 6.323, -1.916], [0.0, 2.71, -1.916], [2.555, 6.323, -1.916], [2.555, 2.71, -1.916], [1.278, 1.807, -1.916], [1.278, 5.42, -1.916], [3.832, 1.807, -1.916], [3.832, 5.42, -1.916], [1.278, 0.903, -0.639], [1.278, 4.517, -0.639], [3.832, 0.903, -0.639], [3.832, 4.517, -0.639], [2.555, 3.613, -0.639], [2.555, 7.227, -0.639], [5.11, 3.613, -0.639], [5.11, 7.227, -0.639], [2.555, 2.71, 0.639], [2.555, 6.323, 0.639], [0.0, 2.71, 0.639], [0.0, 6.323, 0.639], [3.832, 5.42, 0.639], [3.832, 1.807, 0.639], [1.278, 5.42, 0.639], [1.278, 1.807, 0.639], [3.832, 4.517, 1.916], [3.832, 0.903, 1.916], [1.278, 4.517, 1.916], [1.278, 0.903, 1.916], [0.0, 0.0, 1.916], [0.0, 3.613, 1.916], [2.555, 0.0, 1.916], [2.555, 3.613, 1.916], [0.0, 6.323, 3.194], [0.0, 2.71, 3.194], [2.555, 6.323, 3.194], [2.555, 2.71, 3.194], [1.278, 1.807, 3.194], [1.278, 5.42, 3.194], [3.832, 1.807, 3.194], [3.832, 5.42, 3.194], [0.004, -0.0, 4.468], [1.277, 4.518, 4.469], [2.555, -0.0, 4.468], [2.555, 3.616, 4.47], [3.838, 4.513, 4.466], [0.004, 3.609, 4.472], [1.279, 0.904, 4.467], [3.834, 0.9, 4.467], [3.839, 5.416, 5.744], [0.001, 6.33, 5.752], [1.277, 5.419, 5.748], [2.56, 6.319, 5.744], [0.004, 2.698, 5.748], [1.288, 1.804, 5.748], [3.831, 1.802, 5.748], [2.56, 2.709, 5.748], [2.558, 0.008, 7.003], [0.005, 3.619, 7.0], [5.114, 0.008, 7.024], [2.559, 3.605, 7.037], [3.835, 4.506, 7.011], [1.285, 4.508, 7.017], [1.281, 0.909, 7.018], [3.836, 0.907, 7.019], [3.833, 5.414, 8.307], [2.561, 6.293, 8.304], [1.284, 5.416, 8.316], [0.008, 6.289, 8.309], [1.289, 1.815, 8.345], [3.837, 1.836, 8.339], [5.119, 2.712, 8.334], [2.553, 2.694, 8.344], [2.563, 0.127, 9.361], [0.005, 0.102, 9.406], [5.1, 3.812, 9.368], [2.543, 3.688, 9.581], [3.842, 0.828, 9.503], [1.287, 0.825, 9.528], [3.824, 4.498, 9.551], [1.26, 4.5, 9.552], [3.625, 5.312, 11.615], [1.475, 0.695, 11.736], [1.057, 5.393, 11.683], [4.031, 0.57, 11.71], [-0.021, 2.951, 12.014], [2.528, 3.006, 11.826], [2.544, 6.603, 13.906], [4.216, 4.214, 14.038], [-0.007, 6.594, 13.783], [0.872, 1.759, 14.087], [1.661, 4.217, 13.966], [3.425, 1.762, 13.984], [3.344, 5.408, 16.188], [5.067, 2.991, 16.237], [1.728, 0.542, 16.226], [0.797, 5.411, 16.111], [2.519, 2.987, 16.15], [4.272, 0.543, 16.126], [1.606, 4.195, 18.342], [3.365, 1.76, 18.321], [-0.01, 6.554, 18.358], [4.17, 4.197, 18.433], [0.81, 1.757, 18.408], [2.534, 6.556, 18.443]]}}, {"contact_face": "(100)", "contact_strains_percent": [-0.3, -4.2], "area_angstrom2": 55.4, "formula": "B96N96Pd30Zn24", "electron_barrier_eV": 2.4, "hole_barrier_eV": 3.38, "interface_energy_J_per_m2": 3.99, "k_mesh": [4, 4, 1], "largest_force_eV_per_angstrom": 0.165, "relaxation_settled": true, "thickest_mixed_layer_angstrom": 0.0, "contact_atoms": 54, "contact_atoms_over_3.6_angstrom_from_the_semiconductors": 36, "structure_from_the_learned_potential": {"lattice_angstrom": [[0.0, 7.227, 0.0], [-7.665, -3.613, 0.0], [-1.286, -1.813, 34.942]], "species": ["Pd", "Pd", "Pd", "Pd", "Pd", "Pd", "Zn", "Zn", "Zn", "Zn", "Zn", "Zn", "Pd", "Pd", "Pd", "Pd", "Pd", "Pd", "N", "N", "N", "N", "N", "N", "B", "B", "B", "B", "B", "B", "N", "N", "B", "B", "N", "N", "B", "B", "N", "B", "B", "N", "N", "N", "N", "N", "N", "N", "B", "B", "B", "B", "B", "B", "B", "B", "B", "N", "B", "N", "B", "N", "N", "B", "N", "N", "N", "B", "B", "B", "N", "N", "N", "N", "N", "B", "B", "B", "N", "N", "N", "N", "N", "N", "B", "B", "B", "B", "B", "B", "N", "N", "N", "N", "N", "N", "B", "B", "B", "B", "B", "B", "N", "N", "N", "N", "N", "N", "B", "B", "B", "B", "B", "B", "N", "N", "N", "N", "N", "N", "B", "B", "B", "B", "B", "B", "N", "N", "N", "N", "N", "N", "B", "B", "B", "B", "B", "B", "N", "N", "N", "N", "N", "N", "B", "B", "B", "B", "B", "B", "N", "N", "B", "N", "N", "B", "N", "B", "B", "B", "N", "B", "B", "N", "B", "N", "B", "B", "N", "B", "B", "N", "N", "N", "B", "B", "B", "B", "B", "B", "N", "N", "N", "N", "N", "N", "B", "N", "B", "B", "B", "N", "N", "N", "B", "N", "N", "B", "B", "B", "B", "B", "B", "B", "N", "N", "N", "N", "N", "N", "Pd", "Pd", "Pd", "Pd", "Pd", "Pd", "Zn", "Zn", "Zn", "Zn", "Zn", "Zn", "Pd", "Pd", "Pd", "Pd", "Pd", "Pd", "Zn", "Zn", "Zn", "Zn", "Zn", "Zn", "Pd", "Pd", "Pd", "Pd", "Pd", "Pd", "Zn", "Zn", "Zn", "Zn", "Zn", "Zn"], "cartesian_positions_angstrom": [[-3.258, 4.969, -14.528], [-7.041, -0.508, -14.517], [-0.676, 6.146, -14.514], [-1.928, 1.881, -14.508], [-5.794, 3.745, -14.504], [-4.47, 0.655, -14.503], [-1.346, 4.037, -13.092], [-6.35, 1.596, -13.042], [-0.01, 1.013, -12.962], [-3.878, 2.796, -13.035], [-5.163, -1.403, -12.956], [-2.591, -0.188, -12.955], [-7.164, -0.431, -11.677], [-0.584, 6.094, -11.69], [-1.995, 1.935, -11.638], [-3.209, 4.929, -11.602], [-5.694, 3.702, -11.592], [-4.529, 0.676, -11.452], [-5.133, 2.644, -9.577], [-5.086, -0.94, -9.558], [-7.651, -0.972, -9.553], [-2.556, 2.636, -9.557], [-7.662, 2.626, -9.532], [-2.551, -0.985, -9.535], [-3.841, 1.901, -9.465], [-3.822, -1.699, -9.426], [-1.28, 1.928, -9.407], [-6.36, -1.638, -9.362], [-1.282, 5.559, -9.355], [-6.389, 1.947, -9.336], [-1.273, 0.875, -8.32], [-3.833, 4.48, -8.318], [-2.556, 3.601, -8.317], [-2.554, -0.009, -8.318], [-3.83, 0.877, -8.315], [-1.276, 4.476, -8.317], [0.002, 0.006, -8.303], [-7.659, -0.006, -8.301], [-6.376, -2.731, -8.324], [-5.102, 3.606, -8.305], [-5.094, -0.009, -8.297], [-6.378, 0.87, -8.309], [-2.55, 2.696, -7.02], [0.002, 2.7, -7.015], [-7.657, 2.699, -7.016], [-2.554, -0.91, -7.014], [-5.109, 2.703, -7.02], [-5.102, -0.915, -7.014], [-3.829, 1.803, -6.998], [-1.275, 1.798, -6.991], [-3.827, -1.818, -6.994], [-1.277, 5.414, -6.983], [-6.381, -1.807, -6.986], [-6.378, 1.803, -6.984], [-2.557, 3.608, -5.733], [-7.665, 0.002, -5.73], [-2.557, -0.001, -5.732], [-3.836, 0.898, -5.744], [-7.667, -3.615, -5.732], [-3.834, 4.509, -5.742], [-5.11, 3.611, -5.733], [-1.28, 0.895, -5.744], [-6.386, 0.9, -5.744], [-5.109, -0.005, -5.73], [-6.389, -2.714, -5.744], [-1.282, 4.51, -5.739], [-7.666, -0.91, -4.469], [-3.832, 1.811, -4.463], [-1.277, 1.804, -4.464], [-3.829, -1.806, -4.461], [-2.551, 2.705, -4.467], [-5.108, -0.908, -4.466], [-2.556, -0.904, -4.468], [-5.112, 2.708, -4.469], [0.0, 6.318, -4.468], [-1.28, 5.423, -4.46], [-6.385, 1.806, -4.46], [-6.385, -1.806, -4.46], [-1.278, 4.517, -3.194], [-1.278, 0.903, -3.194], [-6.387, 0.903, -3.194], [-6.387, -2.71, -3.194], [-3.832, 0.903, -3.194], [-3.832, 4.517, -3.194], [0.0, 0.0, -3.194], [0.0, 3.613, -3.194], [-5.11, 3.613, -3.194], [-5.11, 0.0, -3.194], [-2.555, 3.613, -3.194], [-2.555, 0.0, -3.194], [0.0, 6.323, -1.916], [0.0, 2.71, -1.916], [-5.11, 2.71, -1.916], [-5.11, -0.903, -1.916], [-2.555, 2.71, -1.916], [-2.555, -0.903, -1.916], [-6.387, -1.807, -1.916], [-6.387, 1.807, -1.916], [-3.832, -1.807, -1.916], [-3.832, 1.807, -1.916], [-1.278, 5.42, -1.916], [-1.278, 1.807, -1.916], [-6.387, -2.71, -0.639], [-6.387, 0.903, -0.639], [-3.832, 4.517, -0.639], [-3.832, 0.903, -0.639], [-1.278, 4.517, -0.639], [-1.278, 0.903, -0.639], [-5.11, 0.0, -0.639], [-5.11, 3.613, -0.639], [-2.555, 0.0, -0.639], [-2.555, 3.613, -0.639], [0.0, 0.0, -0.639], [0.0, 3.613, -0.639], [-5.11, -0.903, 0.639], [-5.11, 2.71, 0.639], [-2.555, -0.903, 0.639], [-2.555, 2.71, 0.639], [-7.665, 2.71, 0.639], [-7.665, -0.903, 0.639], [-3.832, 1.807, 0.639], [-3.832, 5.42, 0.639], [-1.278, 1.807, 0.639], [-1.278, 5.42, 0.639], [-6.387, -1.807, 0.639], [-6.387, 1.807, 0.639], [-3.832, 0.903, 1.916], [-3.832, 4.517, 1.916], [-1.278, 0.903, 1.916], [-1.278, 4.517, 1.916], [-6.387, -2.71, 1.916], [-6.387, 0.903, 1.916], [-2.555, 3.613, 1.916], [-2.555, 0.0, 1.916], [0.0, 3.613, 1.916], [0.0, 7.227, 1.916], [-5.11, 0.0, 1.916], [-5.11, 3.613, 1.916], [-2.555, 2.71, 3.194], [-2.555, -0.903, 3.194], [0.0, 2.71, 3.194], [0.0, 6.323, 3.194], [-5.11, -0.903, 3.194], [-5.11, 2.71, 3.194], [-1.278, 5.42, 3.194], [-1.278, 1.807, 3.194], [-6.387, 1.807, 3.194], [-6.387, -1.807, 3.194], [-3.832, 1.807, 3.194], [-3.832, 5.42, 3.194], [-1.282, 0.899, 4.471], [-3.83, 0.898, 4.468], [-7.666, -3.614, 4.463], [-3.84, 4.517, 4.47], [-6.389, -2.714, 4.462], [-0.0, 3.608, 4.465], [-6.39, 0.898, 4.466], [-5.112, 3.613, 4.463], [-2.561, 3.615, 4.466], [-2.555, -0.007, 4.466], [-1.278, 4.51, 4.466], [-5.109, -0.001, 4.47], [-3.835, 1.8, 5.74], [-5.113, 2.699, 5.738], [-3.838, -1.815, 5.744], [-7.672, 2.696, 5.742], [-1.281, 1.802, 5.737], [-1.285, 5.41, 5.734], [-7.671, -0.914, 5.744], [-6.387, -1.814, 5.736], [-6.387, 1.798, 5.737], [-5.112, -0.909, 5.752], [-2.557, 2.702, 5.745], [-2.56, -0.915, 5.747], [-7.664, -0.012, 6.983], [-7.669, -3.624, 6.987], [-2.561, 3.599, 6.995], [-5.11, 3.595, 6.994], [-2.562, -0.014, 6.999], [-5.115, -0.013, 7.01], [-6.392, -2.734, 7.017], [-1.277, 4.5, 7.018], [-3.836, 4.496, 7.021], [-6.394, 0.885, 7.019], [-3.84, 0.884, 7.024], [-1.282, 0.884, 7.018], [-6.379, -1.826, 8.303], [-7.666, -0.947, 8.306], [-1.286, 5.419, 8.312], [-6.39, 1.797, 8.301], [-1.28, 1.789, 8.305], [-5.119, 2.665, 8.313], [-2.558, 2.66, 8.323], [-5.118, -0.944, 8.31], [-3.842, 1.79, 8.323], [-7.666, 2.679, 8.315], [-2.558, -0.939, 8.323], [-3.842, -1.816, 8.318], [-0.009, 3.754, 9.328], [-2.564, 3.74, 9.362], [-7.646, -3.466, 9.366], [-2.566, 0.12, 9.406], [-5.105, 3.717, 9.42], [-5.126, 0.078, 9.459], [-1.286, 4.426, 9.537], [-3.828, 4.429, 9.53], [-3.848, 0.823, 9.557], [-1.266, 0.824, 9.554], [-6.378, -2.758, 9.561], [-6.411, 0.836, 9.572], [-5.81, -1.135, 11.451], [-6.988, 1.896, 11.587], [-4.5, 3.116, 11.601], [-3.273, 0.114, 11.642], [-0.779, 1.366, 11.678], [-1.876, 4.283, 11.695], [-6.449, 4.013, 12.957], [-3.879, 5.225, 12.959], [-5.164, 0.984, 13.023], [-1.296, 6.426, 12.966], [-7.636, -0.215, 13.033], [-2.631, 2.224, 13.085], [-5.758, -1.154, 14.501], [-7.078, 1.929, 14.502], [-3.215, 0.072, 14.509], [-1.962, 4.333, 14.515], [-0.662, 1.295, 14.517], [-4.543, 3.154, 14.526], [-0.026, 3.413, 15.958], [-6.439, 4.016, 16.021], [-2.603, 2.207, 15.964], [-1.312, 6.423, 16.015], [-5.147, 0.998, 15.951], [-3.86, 5.217, 16.018], [-0.694, 1.34, 17.471], [-7.047, 1.876, 17.471], [-3.245, 0.124, 17.471], [-1.936, 4.284, 17.471], [-5.793, -1.083, 17.471], [-4.504, 3.087, 17.47], [-0.026, 3.413, 18.984], [-6.439, 4.016, 18.918], [-2.603, 2.207, 18.978], [-1.312, 6.423, 18.925], [-5.146, 0.997, 18.992], [-3.859, 5.217, 18.922]]}, "structure_relaxed_in_r2scan": {"lattice_angstrom": [[0.0, 7.227, 0.0], [-7.665, -3.613, 0.0], [-1.297, -1.82, 34.855]], "species": ["Pd", "Pd", "Pd", "Pd", "Pd", "Pd", "Zn", "Zn", "Zn", "Zn", "Zn", "Zn", "Pd", "Pd", "Pd", "Pd", "Pd", "Pd", "N", "N", "N", "N", "N", "N", "B", "B", "B", "B", "B", "B", "N", "N", "B", "B", "N", "N", "B", "B", "N", "B", "B", "N", "N", "N", "N", "N", "N", "N", "B", "B", "B", "B", "B", "B", "B", "B", "B", "N", "B", "N", "B", "N", "N", "B", "N", "N", "N", "B", "B", "B", "N", "N", "N", "N", "N", "B", "B", "B", "N", "N", "N", "N", "N", "N", "B", "B", "B", "B", "B", "B", "N", "N", "N", "N", "N", "N", "B", "B", "B", "B", "B", "B", "N", "N", "N", "N", "N", "N", "B", "B", "B", "B", "B", "B", "N", "N", "N", "N", "N", "N", "B", "B", "B", "B", "B", "B", "N", "N", "N", "N", "N", "N", "B", "B", "B", "B", "B", "B", "N", "N", "N", "N", "N", "N", "B", "B", "B", "B", "B", "B", "N", "N", "B", "N", "N", "B", "N", "B", "B", "B", "N", "B", "B", "N", "B", "N", "B", "B", "N", "B", "B", "N", "N", "N", "B", "B", "B", "B", "B", "B", "N", "N", "N", "N", "N", "N", "B", "N", "B", "B", "B", "N", "N", "N", "B", "N", "N", "B", "B", "B", "B", "B", "B", "B", "N", "N", "N", "N", "N", "N", "Pd", "Pd", "Pd", "Pd", "Pd", "Pd", "Zn", "Zn", "Zn", "Zn", "Zn", "Zn", "Pd", "Pd", "Pd", "Pd", "Pd", "Pd", "Zn", "Zn", "Zn", "Zn", "Zn", "Zn", "Pd", "Pd", "Pd", "Pd", "Pd", "Pd", "Zn", "Zn", "Zn", "Zn", "Zn", "Zn"], "cartesian_positions_angstrom": [[-3.197, 4.96, -14.454], [-6.986, -0.51, -14.478], [-0.614, 6.137, -14.468], [-1.882, 1.877, -14.461], [-5.74, 3.748, -14.464], [-4.411, 0.648, -14.448], [-1.28, 4.027, -13.067], [-6.28, 1.591, -13.018], [0.04, 1.011, -12.954], [-3.839, 2.804, -13.004], [-5.1, -1.409, -12.926], [-2.529, -0.192, -12.92], [-7.106, -0.449, -11.641], [-0.504, 6.074, -11.655], [-1.956, 1.943, -11.597], [-3.121, 4.939, -11.51], [-5.648, 3.725, -11.547], [-4.469, 0.666, -11.378], [-5.14, 2.685, -9.561], [-5.094, -0.906, -9.538], [-7.64, -0.943, -9.538], [-2.56, 2.657, -9.553], [-7.673, 2.654, -9.52], [-2.558, -0.962, -9.523], [-3.847, 1.886, -9.535], [-3.831, -1.69, -9.452], [-1.275, 1.945, -9.433], [-6.359, -1.647, -9.406], [-1.289, 5.556, -9.399], [-6.392, 1.964, -9.361], [-1.275, 0.896, -8.328], [-3.837, 4.498, -8.319], [-2.56, 3.622, -8.347], [-2.563, 0.02, -8.339], [-3.832, 0.902, -8.313], [-1.275, 4.49, -8.327], [-0.004, 0.03, -8.331], [-7.656, 0.015, -8.324], [-6.38, -2.713, -8.321], [-5.106, 3.626, -8.325], [-5.094, 0.018, -8.312], [-6.382, 0.897, -8.308], [-2.552, 2.712, -7.03], [0.004, 2.715, -7.02], [-7.663, 2.721, -7.02], [-2.552, -0.899, -7.02], [-5.109, 2.717, -7.019], [-5.106, -0.897, -7.01], [-3.829, 1.815, -7.026], [-1.277, 1.817, -7.017], [-3.829, -1.801, -7.017], [-1.277, 5.43, -7.017], [-6.382, -1.793, -7.009], [-6.385, 1.822, -7.002], [-2.556, 3.614, -5.755], [-7.667, 0.002, -5.747], [-2.559, 0.002, -5.748], [-3.834, 0.907, -5.748], [-7.668, -3.608, -5.747], [-3.831, 4.519, -5.747], [-5.108, 3.616, -5.746], [-1.281, 0.906, -5.75], [-6.392, 0.909, -5.743], [-5.11, 0.005, -5.742], [-6.387, -2.708, -5.748], [-1.278, 4.519, -5.753], [-7.663, -0.902, -4.47], [-3.83, 1.808, -4.47], [-1.277, 1.81, -4.469], [-3.83, -1.804, -4.467], [-2.553, 2.713, -4.473], [-5.11, -0.902, -4.468], [-2.551, -0.903, -4.47], [-5.107, 2.712, -4.469], [-0.001, 6.326, -4.471], [-1.276, 5.42, -4.469], [-6.387, 1.811, -4.464], [-6.386, -1.806, -4.468], [-1.278, 4.517, -3.194], [-1.278, 0.903, -3.194], [-6.387, 0.903, -3.194], [-6.387, -2.71, -3.194], [-3.832, 0.903, -3.194], [-3.832, 4.517, -3.194], [0.0, 0.0, -3.194], [0.0, 3.613, -3.194], [-5.11, 3.613, -3.194], [-5.11, 0.0, -3.194], [-2.555, 3.613, -3.194], [-2.555, 0.0, -3.194], [0.0, 6.323, -1.916], [0.0, 2.71, -1.916], [-5.11, 2.71, -1.916], [-5.11, -0.903, -1.916], [-2.555, 2.71, -1.916], [-2.555, -0.903, -1.916], [-6.387, -1.807, -1.916], [-6.387, 1.807, -1.916], [-3.832, -1.807, -1.916], [-3.832, 1.807, -1.916], [-1.278, 5.42, -1.916], [-1.278, 1.807, -1.916], [-6.387, -2.71, -0.639], [-6.387, 0.903, -0.639], [-3.832, 4.517, -0.639], [-3.832, 0.903, -0.639], [-1.278, 4.517, -0.639], [-1.278, 0.903, -0.639], [-5.11, 0.0, -0.639], [-5.11, 3.613, -0.639], [-2.555, 0.0, -0.639], [-2.555, 3.613, -0.639], [0.0, 0.0, -0.639], [0.0, 3.613, -0.639], [-5.11, -0.903, 0.639], [-5.11, 2.71, 0.639], [-2.555, -0.903, 0.639], [-2.555, 2.71, 0.639], [-7.665, 2.71, 0.639], [-7.665, -0.903, 0.639], [-3.832, 1.807, 0.639], [-3.832, 5.42, 0.639], [-1.278, 1.807, 0.639], [-1.278, 5.42, 0.639], [-6.387, -1.807, 0.639], [-6.387, 1.807, 0.639], [-3.832, 0.903, 1.916], [-3.832, 4.517, 1.916], [-1.278, 0.903, 1.916], [-1.278, 4.517, 1.916], [-6.387, -2.71, 1.916], [-6.387, 0.903, 1.916], [-2.555, 3.613, 1.916], [-2.555, 0.0, 1.916], [0.0, 3.613, 1.916], [0.0, 7.227, 1.916], [-5.11, 0.0, 1.916], [-5.11, 3.613, 1.916], [-2.555, 2.71, 3.194], [-2.555, -0.903, 3.194], [0.0, 2.71, 3.194], [0.0, 6.323, 3.194], [-5.11, -0.903, 3.194], [-5.11, 2.71, 3.194], [-1.278, 5.42, 3.194], [-1.278, 1.807, 3.194], [-6.387, 1.807, 3.194], [-6.387, -1.807, 3.194], [-3.832, 1.807, 3.194], [-3.832, 5.42, 3.194], [-1.276, 0.902, 4.467], [-3.832, 0.901, 4.468], [-7.664, -3.615, 4.47], [-3.831, 4.514, 4.467], [-6.387, -2.712, 4.465], [-0.0, 3.612, 4.468], [-6.388, 0.901, 4.467], [-5.109, 3.613, 4.47], [-2.555, 3.611, 4.471], [-2.555, -0.0, 4.471], [-1.278, 4.515, 4.466], [-5.11, -0.002, 4.472], [-3.832, 1.8, 5.752], [-5.106, 2.705, 5.746], [-3.836, -1.81, 5.747], [-7.664, 2.702, 5.745], [-1.277, 1.802, 5.747], [-1.281, 5.418, 5.745], [-7.666, -0.906, 5.745], [-6.386, -1.811, 5.743], [-6.382, 1.803, 5.745], [-5.112, -0.907, 5.748], [-2.554, 2.705, 5.751], [-2.557, -0.907, 5.748], [-7.666, 0.011, 7.001], [-7.66, -3.608, 7.006], [-2.559, 3.618, 7.015], [-5.108, 3.614, 7.014], [-2.556, 0.007, 7.014], [-5.106, 0.003, 7.025], [-6.385, -2.709, 7.014], [-1.28, 4.522, 7.019], [-3.832, 4.518, 7.02], [-6.388, 0.902, 7.017], [-3.831, 0.902, 7.029], [-1.273, 0.902, 7.021], [-6.372, -1.793, 8.313], [-7.661, -0.916, 8.307], [-1.28, 5.445, 8.33], [-6.385, 1.814, 8.322], [-1.273, 1.818, 8.322], [-5.117, 2.689, 8.317], [-2.557, 2.68, 8.326], [-5.111, -0.908, 8.314], [-3.842, 1.811, 8.346], [-7.658, 2.704, 8.321], [-2.55, -0.913, 8.325], [-3.84, -1.788, 8.338], [-0.004, 3.766, 9.358], [-2.565, 3.745, 9.398], [-7.635, -3.458, 9.408], [-2.551, 0.134, 9.432], [-5.105, 3.727, 9.45], [-5.124, 0.075, 9.535], [-1.284, 4.457, 9.52], [-3.832, 4.454, 9.52], [-3.836, 0.847, 9.553], [-1.251, 0.859, 9.537], [-6.369, -2.717, 9.54], [-6.417, 0.873, 9.559], [-5.764, -1.153, 11.374], [-6.943, 1.91, 11.544], [-4.418, 3.116, 11.511], [-3.247, 0.122, 11.594], [-0.733, 1.343, 11.642], [-1.8, 4.253, 11.652], [-6.394, 4.0, 12.927], [-3.825, 5.214, 12.918], [-5.135, 0.982, 13.0], [-1.255, 6.417, 12.955], [-7.575, -0.228, 13.015], [-2.575, 2.207, 13.066], [-5.707, -1.171, 14.447], [-7.035, 1.927, 14.462], [-3.178, 0.057, 14.46], [-1.91, 4.317, 14.466], [-0.616, 1.284, 14.477], [-4.492, 3.139, 14.453], [0.025, 3.404, 15.9], [-6.382, 4.014, 15.964], [-2.563, 2.191, 15.906], [-1.274, 6.412, 15.954], [-5.103, 0.992, 15.892], [-3.815, 5.192, 15.96], [-0.647, 1.325, 17.427], [-7.006, 1.875, 17.427], [-3.202, 0.104, 17.427], [-1.89, 4.27, 17.427], [-5.745, -1.084, 17.427], [-4.459, 3.07, 17.427], [0.025, 3.404, 18.953], [-6.383, 4.014, 18.89], [-2.564, 2.191, 18.948], [-1.275, 6.412, 18.899], [-5.104, 0.992, 18.962], [-3.815, 5.192, 18.894]]}}], "notes_on_the_results": {"notes": ["the search could add or remove atoms at the chemical potentials given, as if from a reservoir, and the interface energy includes what that gained; had the two crystals been their only source, with pure elements left over, the same cells would give 4.33 J/m², or less if those elements reacted in turn"]}, "run_times": ["structure search with the learned potential PET-MAD, 6 runs (164 to 246 atoms): 796 to 1,197 s each on 16 vCPUs (AMD EPYC, Intel Xeon).", "r²SCAN relaxation in our DFT code, 4 runs (164 to 246 atoms): 616 to 1,318 s each on 16 vCPUs (Intel Xeon).", "r²SCAN single point in our DFT code (205 atoms): 1,397 s on 16 vCPUs (Intel Xeon).", "r²SCAN single point in our DFT code, 3 runs (164 to 246 atoms): 166 to 283 s each on 16 vCPUs (Intel Xeon)."]}